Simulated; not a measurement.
{"compound": "W(C14H25N2)2O2", "formula": "C28H50N4O2W", "g_per_mol": 658.6, "ligands_with_charges_guessed_from_their_bond_lengths": {"C14H25N2": "CC(=NC1CCCCC1)[N-]C1CCCCC1, bound by 2 N in the start", "O": "[O-2], bound by 1 O in the start"}, "crystal": "This packing is hypothetical. The start is the measured structure of Mo(C14H25N2)2O2 (at 100 K, Jurca et al., 2017, doi:10.1039/c6dt03952a; COD 7041549), with its Mo replaced by W. A real crystal of the compound, if there is one, may pack or join in another way, which would probably make it less volatile. As it's used here, it's in Pna2_1 and is made of molecules, with 4 C28H50N4O2W in a primitive cell.", "method": "Plane-wave PAW DFT in VASP 6.6.1, at 520 eV, without spin–orbit coupling. rev-vdW-DF2 relaxed the crystal, with its cell and in its starting symmetry unless a mode at Γ proved clearly unstable, and the free molecule. r²SCAN-D4, r²SCAN+rVV10 and, in all but the dearest crystals, PBE0-D4 are single points on those structures. The compound is taken to stay this crystal and to evaporate whole: melting, other crystal forms, the loss of a ligand and decomposition weren't calculated, so a value doesn't show that it can be sublimed. Each molecule is in a cube that keeps it over 9 Å from its images, with a dipole correction. The crystal's k-mesh is 2×2×1 for its energies, in a primitive cell of 11.4×11.6×21.5 Å, and repeats over at least 10.5 Å for its relaxation. PBE0's exact exchange is cut off at 7 Å in both phases. No larger or smaller molecule was tried in the vapour. Its vibrations weren't calculated, so it has no vapour pressure, and the crystal's stability is untested.", "known_errors": ["In a check against measurements, rev-vdW-DF2 met our marks for enthalpies and temperatures, but missed our mark for changes between like compounds. They're mostly halides, carbonyls, cyclopentadienyls and β-diketonates, with no amide or alkoxide. Some vibrations, single points and gases' shapes were redone after its first scores.", "On 69 measured crystals the enthalpy's mean error was 13% in rev-vdW-DF2, 13% in r²SCAN-D4, 19% in r²SCAN+rVV10 and 11% in PBE0-D4, with biases of +8%, +3%, +17% and +3%. Part of that is the measurements', as two of one compound differ by 13% on average, in the 39 that have several. In rev-vdW-DF2 the change between 92 like pairs was off by 14 kJ/mol (81% of its mean size), with the right sign in 40 of the 53 changes of 10 kJ/mol or more.", "On 29, the kelvins at which a measured pressure is reached were off by 8%, 12%, 8% and 12%, in that order of methods, and the pressures by a mean 1.0, 1.6, 1.0 and 1.7 powers of ten. For the 16 metal-organics, hypothetical packings included, log10 of the calculated pressure over the measured one averaged +1.2, +1.9, +0.1 and +2.4, and 9 M(acac)3's entropies of sublimation were 12 to 20% too high, which r²SCAN+rVV10's high enthalpies offset.", "Hypothetical packings were off by 24% in 25 enthalpies and 15% in 6 temperatures, in rev-vdW-DF2. The worst temperature, ZrBr4's, was off by -44%.", "A second DFT program, our DFT code, repeated 44 early crystals' static energies on the same structures. It differed by a mean 1.5% in r²SCAN+rVV10, but was always lower in rev-vdW-DF2: by 4 to 7% for compounds with carbon, and by up to 18% for halides.", "In small crystals, 680 eV (six tested) or finer grids (five) moved the static energies by 0.6% at most. Another 3 Å on the least vacuum and the mesh's least repeat (eleven) moved them by up to 0.3%, or 2% in SbI3. A larger cell for the vibrations moved six crystals' entropies by up to 1.6%, and their lowest optical modes by up to 7%, but in 39 whose first cell had forces of over 0.04 eV/Å it moved the entropy by up to 6%, and in 17 of those a low mode by 10 to 58%. ", "For a random 30 early molecules of over 35 atoms, a longer search of the gas's shapes, from another seed, gained at most 0.6 kJ/mol (0.3% of the static energy). "], "spin": {"net_unpaired_electrons": "0", "about": "No other spin of the crystal's own molecule was calculated."}, "sublimation": [{"change": "W(C14H25N2)2O2, crystal → W(C14H25N2)2O2, gas", "static_energy_kJ_per_mol": {"rev-vdW-DF2": 187.5, "r²SCAN-D4": 163.3, "r²SCAN+rVV10": 192.5, "PBE0-D4": 156.0, "range": "36.5 kJ/mol, 21% of their mean size"}, "enthalpy_at_298_K_kJ_per_mol_guessed_as_2RT_less": {"rev-vdW-DF2": 182.5, "r²SCAN-D4": 158.3, "r²SCAN+rVV10": 187.6, "PBE0-D4": 151.0, "range": "36.6 kJ/mol, 22% of their mean size"}}], "parts_of_the_first_static_energy_kJ_per_mol": {"parting_the_rigid_molecules_in_rev-vdW-DF2": 207.2, "their_relaxing_in_the_gas_in_rev-vdW-DF2": -19.7, "the_D4_term_of_r²SCAN-D4": 113.3, "the_D4_term_of_PBE0-D4": 178.7}, "in_rev-vdW-DF2": {"mean_bonds_Å": {"relaxed_crystal": {"W–O": 1.753, "W–N": 2.197}, "gas": {"W–O": 1.746, "W–N": 2.208}}, "crystal": {"density_g_per_cm3": 1.545, "short_contacts_between_molecules_Å": {"O···H": 2.14, "H···H": 1.99, "N···H": 2.61, "W···C": 4.17}, "space_group": "Pna2_1", "hall_symbol": "P 2c -2n", "cell_Å_and_degrees": [11.392, 11.562, 21.491, 90.0, 90.0, 90.0], "fractional_sites": "W 0.9192 0.5908 0.6345; O 0.9051 0.7087 0.5837; O 0.8232 0.6188 0.6964; N 0.9208 0.3937 0.6560; N 0.8351 0.4739 0.5752; N 0.0969 0.5327 0.5966; N 0.0722 0.6220 0.6855; C 0.8364 0.2565 0.5773; C 0.2813 0.5777 0.6558; C 0.1338 0.2055 0.7871; C 0.5658 0.5862 0.4454; C 0.1537 0.4869 0.4006; C 0.0605 0.8272 0.8543; C 0.0162 0.2564 0.8086; C 0.1267 0.1615 0.7200; C 0.6871 0.5526 0.4203; C 0.5321 0.5149 0.5028; C 0.1547 0.3798 0.4426; C 0.2125 0.5895 0.4330; C 0.1312 0.7146 0.8546; C 0.0682 0.8877 0.7912; C 0.9724 0.3498 0.7638; C 0.0846 0.2571 0.6762; C 0.7820 0.5578 0.4710; C 0.6281 0.5199 0.5526; C 0.0941 0.4046 0.5046; C 0.1573 0.6129 0.4967; C 0.0941 0.6343 0.8013; C 0.0310 0.8069 0.7383; C 0.9648 0.3040 0.6971; C 0.7469 0.4805 0.5259; C 0.1548 0.5046 0.5384; C 0.1046 0.6958 0.7384; C 0.8633 0.3731 0.6043; C 0.1517 0.5771 0.6450; H 0.8739 0.2506 0.5300; H 0.7414 0.2421 0.5732; H 0.8740 0.1869 0.6056; H 0.3224 0.5027 0.6330; H 0.3012 0.5749 0.7058; H 0.3220 0.6562 0.6359; H 0.2025 0.2733 0.7901; H 0.1614 0.1351 0.8185; H 0.5658 0.6787 0.4584; H 0.4991 0.5760 0.4086; H 0.1966 0.4680 0.3557; H 0.0615 0.5096 0.3898; H 0.0908 0.8853 0.8917; H 0.9672 0.8078 0.8642; H 0.0241 0.2921 0.8561; H 0.9504 0.1860 0.8113; H 0.0640 0.0886 0.7176; H 0.2121 0.1264 0.7049; H 0.7118 0.6094 0.3811; H 0.6831 0.4635 0.4014; H 0.5180 0.4234 0.4889; H 0.4484 0.5468 0.5223; H 0.2468 0.3534 0.4513; H 0.1120 0.3062 0.4192; H 0.2067 0.6680 0.4038; H 0.3073 0.5712 0.4389; H 0.1218 0.6695 0.8997; H 0.2255 0.7354 0.8494; H 0.1592 0.9170 0.7825; H 0.0121 0.9657 0.7914; H 0.8859 0.3834 0.7782; H 0.0332 0.4239 0.7638; H 0.1478 0.3298 0.6753; H 0.0776 0.2246 0.6280; H 0.8673 0.5296 0.4519; H 0.7942 0.6474 0.4878; H 0.6374 0.6094 0.5702; H 0.6050 0.4654 0.5930; H 0.0016 0.4288 0.4964; H 0.0925 0.3270 0.5345; H 0.0654 0.6424 0.4912; H 0.2049 0.6823 0.5213; H 0.1489 0.5553 0.8015; H 0.0020 0.6065 0.8075; H 0.0408 0.8502 0.6928; H 0.9376 0.7828 0.7436; H 0.9019 0.2303 0.6974; H 0.7349 0.3920 0.5069; H 0.2470 0.4784 0.5475; H 0.1969 0.7230 0.7316"}, "gas": {"W(C14H25N2)2O2": {"search": "The learned potential OrbMol-v2 relaxed 32 shaken starts, with any groups turned, and no other isomer tried. DFT relaxed the shape that it has in the crystal's start, and the potential's lowest. They ended within 0.3 kJ/mol.", "ligand_atoms_at_bonding_distance": "W has 4 N and 2 O", "dipole_D": 4.95, "structure_Å": "W 0.298 0.019 -0.687; O 1.215 -1.248 -1.464; O 0.214 1.337 -1.829; N -1.561 0.778 0.491; N -1.536 -0.963 -0.841; N 0.722 -0.830 1.439; N 1.645 0.969 0.592; C -3.795 -0.291 0.019; C 2.572 0.215 2.797; C -1.644 4.570 2.503; C -1.722 -3.967 -3.934; C -0.615 -4.710 2.700; C 3.970 4.106 -1.245; C -2.556 4.372 1.288; C -1.581 3.296 3.351; C -1.857 -4.413 -2.475; C -2.435 -2.631 -4.163; C -1.303 -3.475 3.289; C 0.891 -4.475 2.546; C 2.989 4.483 -0.131; C 4.651 2.769 -0.941; C -2.115 3.169 0.450; C -1.130 2.094 2.516; C -1.336 -3.341 -1.513; C -1.914 -1.557 -3.205; C -1.024 -2.227 2.446; C 1.178 -3.227 1.708; C 1.951 3.379 0.095; C 3.617 1.662 -0.717; C -2.037 1.885 1.295; C -2.044 -1.999 -1.738; C 0.483 -1.982 2.285; C 2.626 2.035 0.398; C -2.307 -0.131 -0.091; C 1.640 0.089 1.629; H -4.043 -1.294 0.401; H -4.267 -0.189 -0.971; H -4.234 0.456 0.689; H 2.443 1.195 3.284; H 3.619 0.149 2.462; H 2.397 -0.570 3.541; H -0.626 4.826 2.155; H -1.994 5.420 3.112; H -0.649 -3.851 -4.179; H -2.123 -4.739 -4.611; H -0.804 -5.594 3.332; H -1.051 -4.930 1.707; H 4.724 4.901 -1.379; H 3.419 4.023 -2.200; H -2.570 5.281 0.663; H -3.594 4.216 1.639; H -2.582 3.094 3.777; H -0.900 3.435 4.208; H -1.316 -5.359 -2.309; H -2.924 -4.618 -2.258; H -3.523 -2.770 -4.008; H -2.308 -2.298 -5.207; H -0.934 -3.313 4.320; H -2.390 -3.640 3.370; H 1.375 -5.355 2.090; H 1.341 -4.356 3.551; H 2.479 5.431 -0.370; H 3.554 4.657 0.805; H 5.278 2.879 -0.035; H 5.333 2.485 -1.760; H -2.805 3.002 -0.395; H -1.120 3.350 0.007; H -0.099 2.252 2.154; H -1.118 1.172 3.123; H -1.480 -3.659 -0.466; H -0.252 -3.189 -1.661; H -0.847 -1.356 -3.409; H -2.450 -0.602 -3.349; H -1.461 -2.349 1.439; H -1.494 -1.334 2.893; H 0.826 -3.369 0.671; H 2.264 -3.036 1.643; H 1.279 3.647 0.929; H 1.323 3.255 -0.804; H 4.107 0.705 -0.467; H 3.041 1.492 -1.644; H -3.056 1.668 1.679; H -3.120 -2.149 -1.521; H 0.894 -1.803 3.300; H 3.199 2.154 1.339"}}}, "run_times": ["r²SCAN single point on a molecule, to choose its spin, in VASP (85 atoms): 116 s on 32 vCPUs (Intel Xeon).", "rev-vdW-DF2 relaxation of a crystal and its cell in VASP (340 atoms): 2,971 s on 32 vCPUs (Intel Xeon).", "single points on a crystal, up to r²SCAN+rVV10, in VASP (340 atoms): 1,425 s on 32 vCPUs (Intel Xeon).", "single points on a crystal, up to PBE0, in VASP (340 atoms): 9,552 s on 32 vCPUs (Intel Xeon).", "rev-vdW-DF2 single point on a molecule in its crystal's shape, in VASP (85 atoms): 193 s on 32 vCPUs (Intel Xeon).", "a search of a molecule's shapes, with the learned potential OrbMol-v2 (85 atoms): 432 s on 8 vCPUs (Intel Xeon).", "rev-vdW-DF2 relaxation of a molecule in VASP, 2 runs (85 atoms): 1,653 to 3,558 s each on 32 vCPUs (AMD EPYC).", "single points on a molecule, up to r²SCAN+rVV10, in VASP (85 atoms): 963 s on 32 vCPUs (AMD EPYC).", "single points on a molecule, up to PBE0, in VASP (85 atoms): 481 s on 32 vCPUs (Intel Xeon)."]}